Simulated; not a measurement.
{"formula": "CaTiO3", "space_group": "Imma", "property": "lattice thermal conductivity", "of": {"temperature_K": 300}, "method": {"name": "harmonic phonons by finite displacements in r²SCAN", "program": "Our DFT code for the forces and phonopy 4.13 for the interpolation, with our own scripts for the force constants and sums", "known_error": "In our tests of r²SCAN, 11 of 136 crystals with a measured structure had an imaginary mode, and in 7 crystals whose lowest mode was at 20i to 73i cm⁻¹, VASP's lay within 9 cm⁻¹ of it."}, "notes": ["Wavevectors q are in the reciprocal axes of the conventional cell. After ≡ comes the shortest equivalent one.", "The remaining notes are on the crystal's structure and ground state.", "The gap in r²SCAN is typically 20 to 30% too narrow, by our tests."], "caution": "Some of these results are doubtful; see the notes after them.", "values": {"conductivity_W_per_m_K": null}, "structure": {"cell": {"a": 5.422, "b": 7.601, "c": 5.431}, "sites": [["Ca", "4e", 0, 0.25, 0.4881], ["Ti", "4a", 0, 0, 0], ["O", "4e", 0, 0.25, 0.9159], ["O", "8g", 0.25, 0.0456, 0.25]], "relaxed_in": "r²SCAN", "starting_structure": "a calculated one from the Materials Project"}, "ground_state": {"method": "r²SCAN", "program": "our DFT code", "energy_above_hull_meV_per_atom": 12, "magnetic_order": "none"}, "notes_on_the_results": {"notes": ["No conductivity was calculated, since the Boltzmann equation needs every phonon to be real.", "There are imaginary modes at 2 of the 5 wavevectors that were calculated. The lowest calculated mode is 110i cm⁻¹ at the zone-boundary point q = (0, 0, 1) ≡ (0, 1, 0). It has 64% of its kinetic energy on O and 36% on Ca. O moves furthest. So the crystal would distort at 0 K, unless zero-point motion prevents it. Heat can make such a structure stable, which harmonic phonons can't show.", "The remaining notes are on the crystal's structure and ground state.", "The crystal lies 12 meV per atom above another structure of this formula, a measured one (COD 1567488) in space group Pnma."]}, "run_times": {"this_property": ["Our DFT code, r²SCAN single point, 46 runs: from 11 s (10 atoms, 128 k-points) to 30 s (20 atoms, 64 k-points) on 4 vCPUs (AMD EPYC), summing to 19 min.", "Our DFT code, r²SCAN DFPT permittivity and Born charges with their ground state (10 atoms, 5×5×5 k-mesh, further k-points of its own for the field's response): 16 s on 16 vCPUs (AMD EPYC).", "phonopy, phonon spectrum and thermal properties from given force constants (10 atoms): 5 s on 4 vCPUs (AMD EPYC).", "phonopy, phonon density of states from given force constants (10 atoms): 3 s on 4 vCPUs (AMD EPYC).", "Together these used 81 vCPU-minutes."]}}